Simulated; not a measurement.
{"formula": "Ba3BiZr2O9", "space_group": "P-3m1", "property": "Bader charges", "method": {"name": "r²SCAN, with Bader's analysis of the density", "program": "our DFT code", "known_error": "In our tests on over 100 crystals, our DFT code's and VASP's mean charges of an element differed by 0.01 e in the median, and by about 0.3 e at most, in perchlorates, where our DFT code's match a calculation with all the electrons."}, "notes": ["Sites are numbered by element in the order of the structure's list, and are given only where an element's atoms differ by 0.05 e or more.", "A Bader charge is not an oxidation state: in a salt it's usually smaller, and in an alloy it also counts how the atoms share the space.", "Our own script averages the atoms' charges, and gives any maximum of the density on a bond between two like atoms of a non-metal or metalloid to those atoms.", "Electrons between the atoms, as in an electride, count as an atom's unless the density has a maximum there.", "The values leave out spin–orbit coupling.", "The remaining notes are on the crystal's structure and ground state.", "Without a U, r²SCAN can turn an insulating oxide or halide with moments into a metal.", "r²SCAN can give a metal moments that are too large, or that the real one lacks, and can choose the wrong order."], "caution": "The crystal's structure or ground state is in some doubt; see the notes after the results.", "structure": {"cell": {"a": 6.028, "c": 7.392}, "sites": [["Ba", "1a", 0, 0, 0], ["Ba", "2d", "1/3", "2/3", 0.3347], ["Bi", "1b", 0, 0, 0.5], ["Zr", "2d", "1/3", "2/3", 0.8399], ["O", "3e", 0.5, 0, 0], ["O", "6i", 0.1718, 0.8282, 0.6746]], "relaxed_in": "r²SCAN", "starting_structure": "a calculated one from the Alexandria database"}, "values": {"mean_charges_e": {"Ba": 1.59, "Bi": 2.2, "Zr": 2.64, "O": -1.36}, "charges_of_unlike_sites_e": {"O1": -1.4, "O2": -1.34}, "mean_basin_volumes_Å3": {"Ba": 23.3, "Bi": 14.2, "Zr": 9.9, "O": 14.3}}, "ground_state": {"method": "r²SCAN", "program": "our DFT code", "energy_above_hull_meV_per_atom": 50, "magnetic_order": "ferromagnetic", "kind_of_order_is_decided_in_this_method": false}, "notes_on_the_results": {"notes": ["The remaining notes are on the crystal's structure and ground state.", "The magnetic order is undecided, since a rougher run with opposed spins, which are slight within the atomic spheres, ended near or below parallel spins and wasn't followed up.", "By the formula's charges, its Bi has a partly filled s shell, so in the real crystal those ions may split into two valences, and have no moments. In our tests the lowest forms of BaBiO₃, SrBiO₃ and BiO₂ had two Bi sites and no moments."]}, "run_times": {"this_property": ["Our DFT code, r²SCAN single point with Bader charges (15 atoms, 448 k-points, spin-polarised): 22 s on 16 vCPUs (AMD EPYC)."]}}